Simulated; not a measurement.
{"formula": "Cs2Bi3", "space_group": "Fmmm", "property": "relaxed structure and formation energy", "method": {"name": "r²SCAN+rVV10", "program": "our DFT code"}, "notes": ["A learned potential took the relaxation's first steps, and DFT finished it. No distortion of lower symmetry was looked for, except any that an order of spins or orbitals brings, so the crystal may be unstable against one.", "The values with spin–orbit coupling rest on a further run, with no atom moved. All the others leave it out. In our tests on six compounds, our DFT code and VASP differed by 0.01 eV per atom on average in the coupling's effect on the formation energy.", "The hull is built from a list of measured and predicted phases of these elements, in the same method. Most of those were relaxed by a learned potential and then loosely by DFT, which in a few left the potential's cell as it was.", "Without spin–orbit coupling, which lowers free atoms of Tl, Pb, Bi and Po, the cohesive energy is too high.", "A label such as Cs1 counts that element's sites, in the structure's order.", "The formation energy is relative to bcc Cs and rhombohedral Bi.", "Our list of phases has no other structure of this formula, so none was compared."], "caution": "Some of these results are doubtful; see the notes after them.", "values": {"formation_energy_eV_per_atom": -0.429, "energy_above_hull_meV_per_atom": 18, "cohesive_energy_eV_per_atom": 2.27, "band_gap_eV": 0.0, "states_at_fermi_level_per_eV_per_atom": 0.05, "unenhanced_sommerfeld_coefficient_mJ_per_K2_per_mol_of_atoms": 0.12, "density_g_per_cm3": 6.41, "volume_Å3_per_atom": 46.27, "magnetic_order": "none", "formation_energy_with_spin_orbit_eV_per_atom": -0.465, "band_gap_with_spin_orbit_eV": 0.0, "states_at_fermi_level_with_spin_orbit_per_eV_per_atom": 0.07, "dimensions_of_bonding": 3, "is_polar": false, "nearest_neighbours_Å": {"Bi–Bi": 2.97, "Cs–Bi": 4.01}, "neighbours": {"Cs1": "8 Bi (4 at 4.01 and 4 at 4.07 Å) and 6 Cs (2 at 4.55 and 4 at 4.73 Å)", "Cs2": "10 Bi (2 at 4.03, 4 at 4.09 and 4 at 4.16 Å) and 6 Cs (2 at 4.59 and 4 at 4.73 Å)", "Bi1": "2 Bi at 2.98 Å (122° apart) and 6 Cs (4 at 4.01 and 2 at 4.03 Å)", "Bi2": "2 Bi at 2.97 and 2.98 Å (119° apart) and 6 Cs (2 at 4.07, 2 at 4.09 and 2 at 4.16 Å) [1 more Bi at 3.88 Å]"}, "lowest_mixture_of_other_formulas": [{"formula": "CsBi2", "space_group": "Fd-3m", "share_of_atoms": 0.6, "formation_energy_eV_per_atom": -0.383, "structure_is_from": "the Materials Project"}, {"formula": "CsBi", "space_group": "P2_1/c", "share_of_atoms": 0.4, "formation_energy_eV_per_atom": -0.541, "structure_is_from": "the Materials Project"}], "energy_above_that_mixture_meV_per_atom": 18}, "structure": {"cell": {"a": 9.109, "b": 12.285, "c": 16.54}, "sites": [["Cs", "8f", 0.25, 0.25, 0.25], ["Cs", "8h", 0, 0.2258, 0], ["Bi", "8i", 0, 0, 0.1765], ["Bi", "16n", 0.287, 0, 0.0897]], "relaxed_in": "r²SCAN+rVV10", "before_relaxation": {"source": "a calculated one, made by putting other elements into a structure from the Materials Project or the Crystallography Open Database and relaxing it with the learned potential PET-OMat", "space_group": "Fmmm", "cell": {"a": 10.529, "b": 11.753, "c": 17.6}, "sites": [["Cs", "8f", 0.25, 0.25, 0.25], ["Cs", "8h", 0, 0.2457, 0], ["Bi", "8i", 0, 0, 0.1699], ["Bi", "16n", 0.246, 0, 0.0845]]}}, "notes_on_the_results": {"notes": ["The states at the Fermi level are averaged over about 0.1 eV. Its bands overlap so little that this average may be what gives it most of them, so they and the Sommerfeld coefficient are only rough.", "No moments survive from a start with parallel spins.", "It has no gap, as the valence and conduction bands overlap, by at least 0.12 eV.", "With spin–orbit coupling it has no gap, as the valence and conduction bands overlap by at least 0.06 eV. Without it there is none, as they overlap by at least 0.12 eV. The two overlaps come from different k-points, so a change in them needn't all be the coupling's.", "Its bands, in r²SCAN+rVV10, touch or overlap only slightly, and that functional can close a real gap."], "on_the_method": {"known_error": "On compounds with a large volume per atom in our tests, it missed measured formation enthalpies by 0.06 eV per atom and volumes by 1.7% on average. Its competing phases and elements may have used any of our builds. Put on one zero, their energies agreed within 0.13 meV per atom in nine of ten, but about one magnetic run in fifty ended in another state."}}, "run_times": {"relaxation_and_ground_state": ["Our DFT code, r²SCAN+rVV10 single point, 2 runs (10 atoms): 12 s (72 k-points, light settings) and 21 s (3×3×3 k-mesh, spin-polarised) on 4 vCPUs (Intel Xeon).", "Our DFT code, r²SCAN+rVV10 single point (10 atoms, 72 k-points, spin-polarised, light settings): 8 s on 16 vCPUs (Intel Xeon).", "Our DFT code, r²SCAN+rVV10 relaxation, 3 runs (10 atoms): from 10 s (105 k-points, 5 steps) to 24 s (45 k-points, 8 steps) on 16 vCPUs, summing to 44 s.", "Our DFT code, r²SCAN+rVV10 single point with band energies, 3 runs (10 atoms, 5×5×5 k-mesh): from 10 s (bands at 14 k-points) to 26 s (bands at 17 k-points) on 16 vCPUs (Intel Xeon), summing to 55 s.", "Our DFT code, r²SCAN+rVV10 single point with density of states (10 atoms, 45 k-points, 360-point k-mesh for the density of states): 18 s on 16 vCPUs (Intel Xeon).", "Our DFT code, r²SCAN+rVV10+SOC single point with density of states (10 atoms, 45 k-points, 360-point k-mesh for the density of states): 3.0 min on 16 vCPUs (Intel Xeon).", "Our DFT code, r²SCAN+rVV10+SOC single point with band energies (10 atoms, 45 k-points, bands at 11 k-points): 22 s on 16 vCPUs (Intel Xeon).", "Together these used 89 vCPU-minutes."]}}